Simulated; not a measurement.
{"title": "A matched pair for the selective deposition of Ru: Ru(tmm)(CO)₃, with BuSH as the inhibitor, on Ru(0001) and on H-terminated cristobalite", "precursor": "Ru(tmm)(CO)₃ [tricarbonyl(trimethylenemethane)ruthenium]", "inhibitor": "BuSH [butanethiol]", "co-reactant": "H₂ [hydrogen]", "series": ["Selective deposition: Ru(tmm)(CO)₃ [tricarbonyl(trimethylenemethane)ruthenium], after BuSH [butanethiol], on two surfaces. The first is bare Ru(0001), and the second is each member in turn"], "method": "Plane-wave PAW DFT, on periodic slabs. Learned potentials quenched any glass and proposed the poses and paths, and r²SCAN+rVV10 refined the lowest, so it gives the structures, bond lengths and charges. The other functionals' energies are single points on those structures, with hybrids only where the slab has a gap. A lower pose or path may exist, and only a few sorts of first reaction were searched. On a layer those were up to three sorts at what is left of the surface, and one attack on the inhibitor.", "known_errors": "Such calculations failed our test of whether they predict a measured selectivity. A kinetic rule, which we fixed beforehand, turned their energies into a call of growth on one surface, on the other, or with no selectivity. It was right for 22 of 50 published cases (44%), where always saying “no selectivity” is right for 25. Of the 25 selective cases it got 6 and had 3 backwards, and it called 9 of the other 25 selective. Where all the functionals agreed it was right for 19 of 38. On 24 further cases it got 11, as does that same guess. This tests the slabs, the energies and that rule together, and says nothing of any one energy's accuracy. The simpler comparisons of rates that are given here weren't tested themselves, and neither they nor the methods' agreement should be read as a forecast of whether or where a film grows. Each surface is one small, ideal patch, which is taken to stay as it is. A rate is that of the most reactive site that was found, however scarce, so a face with few such sites can seem as reactive as one with many. Steps, grain boundaries, dirt, later reactions, the precursor's decomposition in the gas and the growth of nuclei are left out, so a ratio of first steps' rates isn't a film's selectivity. This method's transition states missed our check against measurements: r²SCAN+rVV10 put 18 of 19, mostly of small molecules on silicon and metals, lower against the gas than experiments do, and was off by 0.38 eV on average (76% of their mean size, or 3.7 decades in a rate at 250 °C), and rev-vdW-DF2 by 0.30 eV (59%). A second check judged r²SCAN+rVV10's mean errors by pass marks that we fixed beforehand. Its measurements are mostly of small molecules, and its desorptions mostly of weakly bound ones, near 200 K. The 55 free-energy barriers to desorption from metals were 22% off, mostly too high, which passes, but is no better than guessing one value for all (rev-vdW-DF2 was 30% off, mostly too low, and misses). Without Au and Ag r²SCAN+rVV10's error is 32%, which would miss. The 31 on bare oxides and graphite were 18% off, which passes (rev-vdW-DF2 was 29% off, and misses). The 20 prefactors of desorption were 1.5 decades off, mostly too high, which only just passes, but is no better than guessing one value for all. The 16 free-energy barriers to a first reaction on metals were 26% off, mostly too low, which misses (rev-vdW-DF2 was 26% off, mostly too low, and misses). The 14 free-energy barriers to a layer's decomposition on metals were 51% off, mostly too high, which misses, and is no better than guessing one value for all (rev-vdW-DF2 was 50% off, and misses). The worst was four times too high, in a perfect layer that left its fragments no free site, and 3 more layers gave no value. The 10 chances that a precursor reacts at a collision were 4.2 decades off, too high in 8, which misses, and is no better than guessing one value for all (rev-vdW-DF2 was 4.0 decades off, too high in 8, and misses). About half of those references are our estimates from the dose that saturates a face, whereas the calculation is for its best site. The 12 chances that H₂ or CH₄ reacts at a collision with a metal were 1.6 decades off, too high in 12, which passes (rev-vdW-DF2 was 1.0 decades off, too high in 10, and passes). The 43 full layers' densities were 27% off, which misses. On metals the outcome was right for 42 of 43 molecules that react on heating, and 18 of 27 that leave whole, which misses. Another 5 of its slowest cases hadn't ended. No rate was checked for a precursor of Mo, Ru or Hf, on a native oxide, or for any precursor on a layer.", "definitions": "Energies are electronic ones, in eV, with no zero-point term. A binding energy, a top and a reaction energy count from the surface and the molecule apart, and are negative where they lie lower. A reaction's top is its highest saddle, or what stands in for one, and its products may lie higher still. Its barrier is that top above the whole molecule's bound state, as it's given. No barrier was searched between that state and the gas or a path's start, so the desorption barrier is taken as the binding's size. A reaction's values are those of the site where its path was followed, and its product may lie lower at another. A table of the fastest reaction's rates takes each method's own fastest at each temperature. But on a layer each reaction's way in from the gas was followed too, and gives the top where it's the harder step. A layer's loss counts from the intact layer, with any co-reactant apart. It's that of one of the better-held molecules, so a weaker one may go sooner, and the last ones later. A method that has no value for it is given r²SCAN+rVV10's in the fates. Those and the uptakes are a freshly dosed layer's, before any co-reactant. A star marks what is bound to the surface, and ·H a molecule or ligand that has taken up a hydrogen.", "rates": {"about": "Rates are by transition-state theory, from each named method's energies on r²SCAN+rVV10's structures, with a value for each temperature. The spread is the range of the methods' logarithms. rev-vdW-DF2 and optB88-vdW are close kin, so their agreement shows little. Gases are ideal, with their translation, rigid rotation, symmetry number and spin. Calculated vibrations are r²SCAN+rVV10's harmonic ones, of the whole molecule and of the surface's light atoms that it engages. A small imaginary one counts as real, and any under 50 cm⁻¹ is raised to that. Estimated vibrations come from a rule of ours, which turns a gas's rigid motions into soft vibrations and is fitted to calculated ones, so their prefactors are only typical ones. On 919 calculated states, most of them outside that fit, it misses the free energy's thermal part by 12% on average (about 13-fold in a rate at 280 °C), and by far more with bulky ligands, so it's shifted to match a like calculated state where there is one. For a bulky precursor that is bonded or reacting on an insulator's layer, that shift instead comes from fits of ours to how tightly its structure is held, made on about 4,000 calculated states. With each face left out in turn, they miss those states' thermal part by 5% on average (about threefold in a rate at 250 °C). They're less sure in the most crowded states, and at a top that is no saddle. On a conductor's layer the same fits are used, and are less sure, since they were made on insulators. They're corrected there by half of their mean miss on the clean face, for that precursor or else for others. Every site is taken to cover 0.2 nm², to match the calculated one, to ignore its neighbours and to trap each molecule that strikes it while it's empty. Desorption follows from that by detailed balance. “At once” marks a constant over kT/h, about 10¹³ s⁻¹, where this theory fails and no spread is given. A reaction's rate is how fast an unreacted site is converted for good, if that were its only reaction. A product can fall back until its by-product leaves, or until a further step uses it up, which is assumed to take a second. Only the time that a site spends unreacted is counted, so a rate can exceed that step's. A layer's group that leaves as a molecule counts as lost only once it's in the gas. An H atom that splits off an arriving molecule on a metal is assumed not to return. The rate includes the wait for a molecule, so it can't exceed the collisions, and methods that all reach that limit may still differ on the barrier. Tunnelling, other conformers and a weakly bound molecule's free gliding are left out, so the spread isn't the whole error. These are single steps on an ideal face, and not rates of growth.", "celsius": [150, 250, 350], "pressures_Pa": {"precursor": 10, "inhibitor": 100, "co-reactant": 100}}, "surfaces": {"Ru(0001)": {"is": "bare Ru(0001)", "work_function_eV": {"r²SCAN+rVV10": 5.15}}, "H-terminated cristobalite": {"is": "α-cristobalite SiO₂(101) with 4.9 Si–H per nm²", "slab's_band_edges_from_the_vacuum_eV": {"r²SCAN+rVV10": {"highest_filled": -8.14, "lowest_empty": -0.74}, "HSE06-D3(BJ)": {"highest_filled": -8.93, "lowest_empty": -0.38}}}}, "precursor_on_the_clean_surfaces": {"Ru(0001)": {"cell": "1.01 nm², 64 atoms before the gas, 3×3 k-points and 540 eV", "doubts": ["Some of these results are doubtful; see the notes after them."], "whole_molecule": {"held_by": "10 bonds between its C and the face's Ru, 3 bonds between its Ru and the face's Ru and 1 bond between its O and the face's Ru", "shortest_distances_Å": {"its C to the face's Ru": 2.0, "its Ru to the face's Ru": 2.66, "its O to the face's Ru": 2.19}, "its_most_stretched_bond": "Ru–C, by 61%", "bader_charge_of_the_bound_molecule_e": -1.39, "binding_energy_eV": {"r²SCAN+rVV10": -4.17, "rev-vdW-DF2": -3.54, "optB88-vdW": -3.2, "spread": "0.97 eV (23%)"}, "vibrations": "calculated", "desorption": {"log10_prefactor_per_second_at_250_C": 18.9, "log10_rate_constant_per_second": {"r²SCAN+rVV10": [-32.3, -22.5, -15.8], "rev-vdW-DF2": [-24.7, -16.3, -10.7], "optB88-vdW": [-20.7, -13.1, -8.0], "spread": [11.6, 9.4, 7.8]}}}, "fastest_reaction_by_r²SCAN+rVV10_at_250_C": {"equation": "Ru(tmm)(CO)₃ → C₇H₅O₃Ru* + H*, by C–H scission", "doubts": ["Its top is the highest structure on the lowest way through all that DFT's search calculated, and may be no true saddle.", "Some of these results are doubtful; see the notes after them."], "sort": "scission of one of its C–H bonds", "lengths_at_its_top_Å": {"C–H, parting": 1.57}, "bader_charge_of_the_gas's_atoms_at_its_end_e": -1.74, "reaction_energy_eV": {"r²SCAN+rVV10": -4.55, "rev-vdW-DF2": -3.88, "optB88-vdW": -3.49, "spread": "1.06 eV (23%)"}, "vibrations": "calculated", "log10_prefactor_per_second_at_250_C": 13.1, "notes_on_the_results": {"doubts": ["An approximate top stands in for its transition state, so its rate is rough."]}}, "other_reactions": [{"equation": "Ru(tmm)(CO)₃ → Ru(tmm)(CO)₂* + CO*", "doubts": ["Some of these results are doubtful; see the notes after them."], "r²SCAN+rVV10": {"reaction_energy_eV": -4.26}, "notes_on_the_results": {"doubts": ["At 250 °C its product mostly falls back.", "Its top has no imaginary vibration among the atoms that were moved, so it's very flat, or needs more of the face to move.", "Its reaction energy is that of a lower form of the product, to which no way was calculated."]}}], "notes_on_the_results": {"doubts": ["The bound molecule has a bond far longer than in the gas (Ru–C, by 61%), so it's only loosely called whole. Its binding, and the barriers that count from it, are those of a molecule that has already opened or partly come apart."]}}, "H-terminated cristobalite": {"cell": "1.63 nm², 104 atoms before the gas, 1×1 k-points and 540 eV", "whole_molecule": {"held_by": "no bond or hydrogen bond, going by distances", "shortest_distances_Å": {"its H to the face's H": 2.33}, "bader_charge_of_the_bound_molecule_e": -0.01, "binding_energy_eV": {"r²SCAN+rVV10": -0.43, "rev-vdW-DF2": -0.35, "optB88-vdW": -0.55, "HSE06-D3(BJ)": -0.5, "ωB97M-V": -0.47, "spread": "0.20 eV (47%)"}, "vibrations": "calculated", "desorption": {"log10_rate_constant_per_second": {"r²SCAN+rVV10": ["at once", "at once", "at once"], "rev-vdW-DF2": ["at once", "at once", "at once"], "optB88-vdW": [11.6, 12.6, "at once"], "HSE06-D3(BJ)": [12.3, "at once", "at once"], "ωB97M-V": [12.6, "at once", "at once"]}}}, "fastest_reaction_by_r²SCAN+rVV10_at_250_C": {"equation": "Ru(tmm)(CO)₃ → Ru(tmm)(CO)₂* + CO", "doubts": ["Some of these results are doubtful; see the notes after them."], "sort": "loss of its CO to the gas", "lengths_at_its_top_Å": {"Ru–C, parting": 3.09, "Ru–O, forming": 3.0}, "reaction_energy_with_the_by_product_in_the_gas_eV": {"r²SCAN+rVV10": 1.31, "rev-vdW-DF2": 1.35, "optB88-vdW": 1.11, "HSE06-D3(BJ)": 1.18, "ωB97M-V": 0.94, "spread": "0.41 eV (31%)"}, "vibrations": "calculated", "log10_prefactor_per_second_at_250_C": 13.8, "notes_on_the_results": {"doubts": ["Its saddle is that of one stage of the reaction, and wasn't joined to the reactants and the product, so a higher one may lie on the way."]}}, "other_reactions": [{"equation": "Si–H* + Ru(tmm)(CO)₃ → Si–Ru(CO)₃(tmm·H)*", "doubts": ["Some of these results are doubtful; see the notes after them."], "r²SCAN+rVV10": {"reaction_energy_eV": -0.91}, "notes_on_the_results": {"doubts": ["Its reaction energy is that of a lower form of the product, to which no way was calculated."]}}]}}, "inhibitor_on_the_clean_surfaces": {"Ru(0001)": {"cell": "1.01 nm², 64 atoms before the gas, 3×3 k-points and 510 eV", "whole_molecule": {"held_by": "2 bonds between its S and the face's Ru", "shortest_distances_Å": {"its S to the face's Ru": 2.3}, "bader_charge_of_the_bound_molecule_e": -0.01, "binding_energy_eV": {"r²SCAN+rVV10": -2.08, "rev-vdW-DF2": -1.77, "optB88-vdW": -1.71, "spread": "0.37 eV (18%)"}, "vibrations": "calculated", "desorption": {"log10_prefactor_per_second_at_250_C": 18.3, "log10_rate_constant_per_second": {"r²SCAN+rVV10": [-5.8, -1.2, 1.9], "rev-vdW-DF2": [-2.1, 1.8, 4.5], "optB88-vdW": [-1.4, 2.4, 4.9], "spread": [4.4, 3.6, 3.0]}}}, "fastest_reaction_by_r²SCAN+rVV10_at_250_C": {"equation": "BuSH → SBu* + H*, by S–H scission", "sort": "scission of its S–H bond", "lengths_at_its_top_Å": {"S–H, parting": 1.4}, "bader_charge_of_the_gas's_atoms_at_its_end_e": -0.54, "reaction_energy_eV": {"r²SCAN+rVV10": -3.55, "rev-vdW-DF2": -3.14, "optB88-vdW": -3.02, "spread": "0.53 eV (15%)"}, "vibrations": "calculated", "log10_prefactor_per_second_at_250_C": 12.3}, "other_reactions": [{"equation": "BuSH → C₄H₉S* + H*, by C–H scission", "doubts": ["Some of these results are doubtful; see the notes after them."], "r²SCAN+rVV10": {"reaction_energy_eV": -2.51}, "notes_on_the_results": {"doubts": ["Its reaction energy is that of a lower form of the product, to which no way was calculated."]}}]}, "H-terminated cristobalite": {"cell": "1.63 nm², 104 atoms before the gas, 1×1 k-points and 540 eV", "whole_molecule": {"held_by": "no bond or hydrogen bond, going by distances", "shortest_distances_Å": {"its H to the face's Si": 2.99}, "bader_charge_of_the_bound_molecule_e": 0.01, "binding_energy_eV": {"r²SCAN+rVV10": -0.42, "rev-vdW-DF2": -0.37, "optB88-vdW": -0.56, "HSE06-D3(BJ)": -0.5, "ωB97M-V": -0.47, "spread": "0.19 eV (45%)"}, "vibrations": "calculated", "desorption": {"log10_rate_constant_per_second": {"r²SCAN+rVV10": ["at once", "at once", "at once"], "rev-vdW-DF2": ["at once", "at once", "at once"], "optB88-vdW": [11.3, 12.3, 13.0], "HSE06-D3(BJ)": [12.0, 12.9, "at once"], "ωB97M-V": [12.3, "at once", "at once"]}}}, "fastest_reaction_by_r²SCAN+rVV10_at_250_C": {"equation": "Si–H* + BuSH → Si–SBu* + H₂", "sort": "coupling of its S–H with the face's Si–H, which frees H₂", "lengths_at_its_top_Å": {"Si–H, parting": 1.67, "S–H, parting": 1.52, "H–H, forming": 1.14, "S–Si, forming": 2.44}, "reaction_energy_with_the_by_product_in_the_gas_eV": {"r²SCAN+rVV10": -0.76, "rev-vdW-DF2": -0.71, "optB88-vdW": -0.86, "HSE06-D3(BJ)": -0.8, "ωB97M-V": -0.75, "spread": "0.15 eV (20%)"}, "desorption_barrier_of_the_by_product_eV": {"r²SCAN+rVV10": 0.02, "rev-vdW-DF2": 0.04, "optB88-vdW": 0.05, "HSE06-D3(BJ)": 0.05, "ωB97M-V": 0.03, "spread": "0.03 eV"}, "vibrations": "calculated", "log10_prefactor_per_second_at_250_C": 11.7}, "other_reactions": [{"equation": "BuSH → SBu* + H*, by S–H scission, opening one of the face's Si–O bonds", "r²SCAN+rVV10": {"reaction_energy_eV": 0.92}, "notes_on_the_results": {"doubts": ["At 250 °C its product mostly falls back."]}}]}}, "inhibitor_layers": {"Ru(0001)": {"form": "a layer of C₄H₉S from BuSH, held by S–Ru bonds (BuSH → C₄H₉S* + ½ H₂)", "molecules_in_the_cell": 9, "molecules_per_nm2": 5.7, "height_Å": 7.7, "bonds_to_the_face": {"S–Ru": {"for_each_molecule": 2.8, "mean_Å": 2.37}}, "share_of_the_face_hidden_from_above": 0.99, "widest_opening_from_above_Å": 0.2, "widest_opening_with_one_missing_Å": 2.3, "energy_of_adding_the_first_eV": {"r²SCAN+rVV10": -2.93, "rev-vdW-DF2": -2.64, "optB88-vdW": -2.6, "spread": "0.33 eV (11%)"}, "loss_by_heat": {"equation": "C₄H₉S* → C₄H₉* + S*", "doubts": ["Some of these results are doubtful; see the notes after them."], "reaction_energy_eV": {"r²SCAN+rVV10": 0.16, "rev-vdW-DF2": 0.11, "optB88-vdW": 0.09, "spread": "0.07 eV (44%)"}, "vibrations": "calculated and estimated", "log10_rate_of_crossing_its_top_per_molecule_per_second": {"r²SCAN+rVV10": [4.7, 6.3, 7.4], "rev-vdW-DF2": [5.4, 6.8, 7.8], "optB88-vdW": [5.0, 6.5, 7.6], "spread": [0.7, 0.5, 0.4]}, "notes_on_the_results": {"doubts": ["By r²SCAN+rVV10 at 250 °C its product mostly falls back, so its rate of crossing is an upper limit on its decomposing by this path.", "In C₄H₉S* → C₄H₉* + S* nothing was followed to the gas. Its products were reached by no joined path, and may still lie far above their lowest places. So the molecule may decompose nearly as fast as it crosses that top.", "Its reaction energy is that of a lower form of the product, to which no way was calculated.", "The layer is crowded, in that its weakest molecule gains 1.0 eV less than a lone one in r²SCAN+rVV10. Any one molecule's loss can relieve that, so a fast loss may only thin the layer.", "Some states of C₄H₉S* → C₄H₈ + SH* were found at another of the layer's molecules than its first path, so the atoms that are listed for those may be a bystander's."]}}, "loss_by_H₂": {"equation": "C₄H₉S* + H₂ → BuSH + H*", "doubts": ["Some of these results are doubtful; see the notes after them."], "note": "In r²SCAN+rVV10 its top is crossed far faster than this, and the rate is set by the escape of what leaves.", "reaction_energy_with_the_by_product_adsorbed_eV": {"r²SCAN+rVV10": 0.46, "rev-vdW-DF2": 0.58, "optB88-vdW": 0.65, "spread": "0.19 eV (41%)"}, "reaction_energy_with_the_by_product_in_the_gas_eV": {"r²SCAN+rVV10": 1.57, "rev-vdW-DF2": 1.49, "optB88-vdW": 1.74, "spread": "0.25 eV (16%)"}, "vibrations": "calculated", "log10_rate_per_molecule_per_second": {"r²SCAN+rVV10": [-9.5, -5.2, -2.9], "rev-vdW-DF2": [-7.8, -4.5, -2.4], "optB88-vdW": [-10.8, -6.9, -4.3], "spread": [3.0, 2.4, 1.9]}, "notes_on_the_results": {"doubts": ["Another proposed path, which might be lower, came to nothing in DFT.", "A stretch of its way has no located saddle, and a higher one may lie there.", "Its saddle is very loose, or another motion's.", "This is of H₂'s binding. No bound state of the whole molecule was found.", "The layer is crowded, in that its weakest molecule gains 1.0 eV less than a lone one in r²SCAN+rVV10. Any one molecule's loss can relieve that, so a fast loss may only thin the layer."]}}}, "H-terminated cristobalite": {"no_layer": "No layer was built, since by r²SCAN+rVV10 the whole molecule leaves within a second even at 100 °C, and no reaction that was found would leave a lasting product within an hour at 1 kPa and up to 400 °C."}}, "precursor_on_a_full_layer": {"Ru(0001)": {"note": "These take the layer as given, though r²SCAN+rVV10 doesn't show it to stay at 150 or 250 or 350 °C.", "whole_molecule": {"held_by": "no bond or hydrogen bond, going by distances", "shortest_distances_Å": {"its C to an inhibitor's H": 2.79}, "height_of_its_Ru_above_the_undisturbed_layer's_highest_heavy_atom_Å": 3.1, "bader_charge_of_the_bound_molecule_e": -0.01, "binding_energy_eV": {"r²SCAN+rVV10": -0.4, "rev-vdW-DF2": -0.31, "optB88-vdW": -0.5, "spread": "0.19 eV (48%)"}, "vibrations": "estimated", "desorption": {"log10_rate_constant_per_second": {"r²SCAN+rVV10": ["at once", "at once", "at once"], "rev-vdW-DF2": ["at once", "at once", "at once"], "optB88-vdW": [12.9, "at once", "at once"]}}}}}, "precursor_on_a_layer_with_one_molecule_missing": {"Ru(0001)": {"note": "These take the layer as given, though r²SCAN+rVV10 doesn't show it to stay at 150 or 250 or 350 °C.", "not_searched": ["The products of scission of its Ru–CO bond didn't keep their bonds as DFT relaxed them."], "whole_molecule": {"held_by": "no bond or hydrogen bond, going by distances", "shortest_distances_Å": {"its H to an inhibitor's H": 2.17}, "height_of_its_Ru_above_the_undisturbed_layer's_highest_heavy_atom_Å": 2.1, "bader_charge_of_the_bound_molecule_e": -0.01, "binding_energy_eV": {"r²SCAN+rVV10": -0.52, "rev-vdW-DF2": -0.46, "optB88-vdW": -0.69, "spread": "0.23 eV (44%)"}, "vibrations": "estimated", "desorption": {"log10_rate_constant_per_second": {"r²SCAN+rVV10": [12.7, "at once", "at once"], "rev-vdW-DF2": ["at once", "at once", "at once"], "optB88-vdW": [10.6, 12.0, 12.8]}}}, "fastest_reaction_by_r²SCAN+rVV10_at_250_C": {"equation": "Ru(tmm)(CO)₃ → C₇H₅O₃Ru* + H*, by C–H scission", "doubts": ["Some of these results are doubtful; see the notes after them."], "sort": "scission of one of its C–H bonds", "lengths_at_its_top_Å": {"C–H, parting": 1.51}, "reaction_energy_eV": {"r²SCAN+rVV10": -0.26, "rev-vdW-DF2": 0.15, "optB88-vdW": -0.02, "spread": "0.41 eV (158%)"}, "vibrations": "estimated", "log10_prefactor_per_second_at_250_C": 11.2, "notes_on_the_results": {"doubts": ["By r²SCAN+rVV10 at 250 °C its H could return within a second, so its rate holds only if that H is carried off.", "Its saddle wasn't followed down to the reactants and the products."]}}, "other_reactions": [{"doubts": ["Some of these results are doubtful; see the notes after them."], "r²SCAN+rVV10": {"reaction_energy_with_the_by_product_in_the_gas_eV": 0.19}, "notes_on_the_results": {"doubts": ["Its top is a constrained structure, and no saddle.", "Its top is a structure with its bonds held at the far end of the learned potential's path, which was still rising there.", "The path was still rising at its top, so the true one may be higher, unless that rise was only the springs' strain.", "In the learned potential its products didn't keep the equation's bonds while they lay together on the surface, so only their energy apart is given.", "Other bonds changed too, or an inhibitor was pushed up, and the energies include that."]}}]}}, "comparison": {"about": "These are calculated steps on ideal slabs, and no forecast of whether or where a film grows, even where the methods agree. A rule that we built on such steps called 22 of 50 published cases of selective deposition rightly (44%), where always saying “no selectivity” gets 25. What follows comes from the same states as the rates above. The precursor's uptake is how often an empty site gains it for at least a second. Where the bound molecule stays that long, every collision is assumed to count, less any that a calculated saddle before that state turns back. Otherwise it's the collisions times the chance of its likeliest reaction that leaves its central atom there. It has a range where a product can fall back or carry that atom off, or where the whole molecule, if it ignored its neighbours, would fill most sites but leaves within a second, as the further step that uses that state up takes a second or no time. Where r²SCAN+rVV10 has a by-product leave within that second, its calculated exit is the further step, and gives no range. By our own criterion the inhibitor stays where a lone molecule takes the layer's form within 100 s at 100 Pa, and then can't return to the gas within a second. A form that loses an H to a metal, or an acidic one to a bare metallic nitride's N or a metal's adsorbed O (whose hop to the metal is assumed), stays instead unless it's over 0.2 eV uphill in free energy, with that H adsorbed or gone as H₂ at 0.1 Pa, and always where we lack the H's energy. The layer is then taken to be complete, unless heat removes one of its molecules, or takes one over the top of a scission on a metal (other than a β hydrogen's), within a second, which may only thin it, and the precursor then has no rate. Nor has it where a form that wouldn't last crosses such a top, or loses one of two fragments other than H, sooner than it returns to the gas. Otherwise, where no form stays the surface is taken to be clean, though a few molecules may still break there, and where only another form does, whose layer wasn't calculated, the precursor has no rate. A layer is full by our own cut-off on what a further molecule gains, and a missing molecule's site is as it was before the inhibitor came. Further bonds, cross-links and reactions of a molecule's leftover ligands are left out, and only a few sorts of loss were searched. A form that has given off a by-product is assumed not to return, though on a hydroxylated oxide it might, by taking a neighbouring OH's proton.", "the_inhibitor's_fate": {"Ru(0001)": {"r²SCAN+rVV10": ["thins or decomposes", "thins or decomposes", "thins or decomposes"], "rev-vdW-DF2": ["thins or decomposes", "thins or decomposes", "thins or decomposes"], "optB88-vdW": ["thins or decomposes", "thins or decomposes", "thins or decomposes"]}, "H-terminated cristobalite": {"r²SCAN+rVV10": ["reacts too slowly to stay", "reacts too slowly to stay", "reacts too slowly to stay"], "rev-vdW-DF2": ["reacts too slowly to stay", "reacts too slowly to stay", "reacts too slowly to stay"], "optB88-vdW": ["reacts too slowly to stay", "reacts too slowly to stay", "reacts too slowly to stay"], "HSE06-D3(BJ)": ["reacts too slowly to stay", "reacts too slowly to stay", "reacts too slowly to stay"], "ωB97M-V": ["reacts too slowly to stay", "reacts too slowly to stay", "reacts too slowly to stay"]}}, "log10_of_the_precursor's_uptake_on_Ru(0001)_over_that_on_H-terminated cristobalite": {"without the inhibitor": {"r²SCAN+rVV10": [21.7, 18.1, 15.7], "rev-vdW-DF2": [22.6, 18.9, 16.3], "optB88-vdW": [18.9, 15.9, 13.8], "spread": [3.7, 3.0, 2.5]}}, "at_250_C": {"the inhibitor": "By r²SCAN+rVV10, on Ru(0001) the inhibitor thins or decomposes, and on H-terminated cristobalite it reacts too slowly to stay. On Ru(0001) heat breaks up a better-held molecule of the layer in very roughly 10^-6 s (C₄H₉S* → C₄H₉* + S*, +0.2 eV), though its fragments may rejoin. What that leaves can differ from the calculated gap.", "without the inhibitor": "By r²SCAN+rVV10, on Ru(0001) the precursor binds by 4.2 eV and stays, and is assumed to be taken up at every collision, which is an upper limit, as any barrier on its way in is left out. On Ru(0001) its bound state already has a bond far longer than in the gas, and so is partly reacted. On H-terminated cristobalite the precursor is taken up by reacting (Ru(tmm)(CO)₃ → Ru(tmm)(CO)₂* + CO), at under 10^-10 s⁻¹. On H-terminated cristobalite part of that reaction's way has no calculated top, so the rate may be too high. Its calculated uptake is at least tenfold faster on Ru(0001) by all 3 methods."}}, "run_times": {"about": "Measured hours of all the calculations that this pair draws on, most of which other records share. A card is a GPU.", "programs": ["dft", "dft", "PET-MAD-S 1.6.0", "dft-python", "simple-dftd3 1.7"], "r²SCAN+rVV10": {"core_hours": 2116.5}, "rev-vdW-DF2": {"core_hours": 307.32}, "optB88-vdW": {"core_hours": 307.81}, "HSE06-D3(BJ)": {"core_hours": 28.11}, "ωB97M-V": {"core_hours": 70.33, "card_hours": 0.01}, "searches, and other runs": {"core_hours": 909.73, "card_hours": 0.25}}}